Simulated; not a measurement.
{"formula": "NaCu3MnSe4", "space_group": "P-43m", "property": "magnetic ground state among collinear orders", "method": {"name": "r²SCAN", "program": "dft", "known_error": "On metals of V to Ni other than oxides and halides in our tests, it told rightly whether a magnet has a net moment or is an antiferromagnet in 82 of 96, made strong magnets' net moments 14% too large on average, and gave moments to 13 of 22 that have no magnetic order. Its competing phases and elements may have used any of our builds. Put on one zero, their energies agreed within 0.13 meV per atom in nine of ten, but about one magnetic run in fifty ended in another state."}, "notes": ["The moments are spins alone, and a site's is that within a sphere whose radius is about 0.4 of its atom's shortest bond.", "The polarisation is averaged over about 0.1 eV.", "r²SCAN can give a metal moments that are too large, or that the real one lacks, and can choose the wrong order."], "caution": "Some of these results are doubtful; see the notes after them.", "values": {"magnetic_order": "ferromagnetic", "kind_of_order_is_decided_in_this_method": true, "net_moment_μB_per_formula_unit": 3.0, "magnetisation_T": 0.18, "site_moments_μB": {"Cu": -0.13, "Mn": 3.44, "Se": -0.07}, "spin_polarisation_at_fermi_level_percent": 100, "whole_band_gap_of_the_insulating_spin_eV": 1.99, "list_of_orders": [{"order": "parallel spins", "energy_meV_per_magnetic_atom": 0}, {"order": "spins opposed in all of the Mn–Mn pairs at 5.83 Å", "energy_meV_per_magnetic_atom": 36}, {"order": "spins opposed in 1/6 of the Mn–Mn pairs at 5.83 Å", "energy_meV_per_magnetic_atom": 42}, {"order": "spins opposed in 1/3 of the Mn–Mn pairs at 5.83 Å", "energy_meV_per_magnetic_atom": 97}]}, "structure": {"cell": {"a": 5.833}, "sites": [["Na", "1a", 0, 0, 0], ["Cu", "3c", 0, 0.5, 0.5], ["Mn", "1b", 0.5, 0.5, 0.5], ["Se", "4e", 0.2665, 0.2665, 0.2665]], "relaxed_in": "r²SCAN", "starting_structure": "a calculated one from the Materials Project"}, "ground_state": {"method": "r²SCAN", "program": "dft", "energy_above_hull_meV_per_atom": 75}, "notes_on_the_results": {"notes": ["By their coarse meshes of k-points, the list's energies can be several meV off.", "This is the lowest state found from nine collinear starts. The list's distances and energies, per Mn, are from rougher runs with fewer k-points, on the structure relaxed from parallel spins. With the full k-points, and relaxed only where that promised a gain, the best other state lies 35 meV per Mn higher. The list leaves out further states, from +106 up.", "The Mn ions lie on a symmetry axis and, by a rough count from the net moment, may have their d level partly filled. Uniform strains that split it led to no clearly lower state, but no run started from a Jahn–Teller distortion that alternates from ion to ion. So r²SCAN could have missed a gap that needs such a distortion, or an order of the orbitals or charges.", "It is a half-metal, with its gap in the minority spin."]}}